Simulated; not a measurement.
{"formula": "Li3Tl2RhO6", "space_group": "C2/m", "property": "effective masses", "method": {"name": "r²SCAN without spin–orbit coupling or phonons, as the bare bands' conductivity masses, averaged over each edge's carriers at 300 K", "program": "The DFT code and BoltzTraP2 26.3.1"}, "notes": ["A carrier's mass is the harmonic mean over directions.", "The distance to the next band is the least at one k-point, among the states within 0.1 eV of the edge.", "Coordinates of k are in the reciprocal axes of the conventional cell."], "caution": "Some of these results are doubtful; see the notes after them.", "structure": {"cell": {"a": 5.537, "b": 10.101, "c": 5.105, "beta": 107.6}, "sites": [["Li", "2a", 0, 0, 0], ["Li", "4g", 0, 0.3769, 0], ["Tl", "4h", 0, 0.1703, 0.5], ["Rh", "2d", 0, 0.5, 0.5], ["O", "4i", 0.2629, 0, 0.7368], ["O", "8j", 0.213, 0.3556, 0.7371]], "relaxed_in": "r²SCAN", "starting_structure": "a calculated one from the Alexandria database"}, "values": {"electron_mass_mₑ": 0.85, "electron_masses_by_direction_mₑ": {"at 2° from the normal to the ab plane": 0.66, "along b": 0.94, "at 2° from a": 1.1}, "electron_density_of_states_mass_mₑ": 0.85, "effective_density_of_conduction_states_at_300_K_per_cm3": 2e+19, "conduction_bottom_at": "Γ", "distance_to_the_next_conduction_band_eV": 1.87, "hole_mass_mₑ": 3.2, "hole_masses_by_direction_mₑ": {"along b": 2.0, "along a": 3.3, "normal to the ab plane": 7.9}, "hole_density_of_states_mass_mₑ": 6.0, "effective_density_of_valence_states_at_300_K_per_cm3": 3.6e+20, "valence_top_at": "zone-boundary point k = (0, 1, 0.5)", "distance_to_the_next_valence_band_eV": 0.02}, "ground_state": {"method": "r²SCAN", "program": "dft", "energy_above_hull_meV_per_atom": 13, "magnetic_order": "none"}, "notes_on_the_results": {"notes": ["The gap of these bands, 0.90 eV, is well under HSE06's with spin–orbit coupling, 1.72, but HSE06 can overstate the gaps of such compounds, so either may be the nearer.", "The remaining notes are on the crystal's structure and ground state.", "In our tests on compounds of Rh, Ir, Pd, Pt or Au with oxygen or a halogen, so narrow a gap in r²SCAN was typically 45 to 65% narrower than HSE06's, which may itself be too wide."], "on_the_method": {"known_error": "We have no test on bands as narrow as its holes', whose masses depend strongly on the functional, and whose real carriers often hop as small polarons."}}, "run_times": {"this_property": ["r²SCAN single point with band energies, 5 runs (12 atoms, 192 k-points): from 5 s (bands at 125 k-points) to 19 s (bands at 305 k-points) on 16 vCPUs (Intel Xeon), summing to 56 s.", "BoltzTraP2, band interpolation and Boltzmann transport (12 atoms, 3 bands, 647 irreducible k-points): 7 s on 4 vCPUs (Intel Xeon).", "Together these used 15 vCPU-minutes."]}}